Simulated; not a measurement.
{"formula": "CaCu3Zn2", "space_group": "P6/mmm", "property": "Bader charges", "method": {"name": "r²SCAN, with Bader's analysis of the density", "program": "our DFT code", "known_error": "In our tests on over 100 crystals, our DFT code's and VASP's mean charges of an element differed by 0.01 e in the median, and by about 0.3 e at most, in perchlorates, where our DFT code's match a calculation with all the electrons."}, "notes": ["A Bader charge is not an oxidation state: in a salt it's usually smaller, and in an alloy it also counts how the atoms share the space.", "Our own script averages the atoms' charges, and gives any maximum of the density on a bond between two like atoms of a non-metal or metalloid to those atoms.", "Electrons between the atoms, as in an electride, count as an atom's unless the density has a maximum there."], "structure": {"cell": {"a": 5.181, "c": 4.029}, "sites": [["Ca", "1a", 0, 0, 0], ["Cu", "3g", 0.5, 0, 0.5], ["Zn", "2c", "1/3", "2/3", 0]], "relaxed_in": "r²SCAN", "starting_structure": "a calculated one from the Alexandria database"}, "values": {"mean_charges_e": {"Ca": 1.39, "Cu": -0.36, "Zn": -0.15}, "mean_basin_volumes_Å3": {"Ca": 13.6, "Cu": 16.4, "Zn": 15.3}}, "ground_state": {"method": "r²SCAN", "program": "our DFT code", "energy_above_hull_meV_per_atom": 0, "magnetic_order": "none"}, "run_times": {"this_property": ["Our DFT code, r²SCAN single point with Bader charges (6 atoms, 1,200 k-points): 17 s on 4 vCPUs (AMD EPYC)."]}}